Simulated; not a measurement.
{"formula": "Na2H4Te2O7", "space_group": "P-1", "property": "surface energy and band edges", "of": {"face": "(0 0 1)", "termination": "NaO, with O at 0.79 Å beneath it as cut"}, "method": {"name": "r²SCAN on a slab, with HSE06 for the band edges that are marked so", "program": "dft", "known_error": "In our tests on ten faces, ionisation energies were on average 0.4 eV off in HSE06 and 0.8 in r²SCAN, and up to 1.1 and 1.7 too low (MgO), and seven faces' affinities 0.3 and 0.4 eV off on average, and up to 0.9 and 1.2; the surface energy is untested."}, "notes": ["The cut breaks 11.9 Na–O (2.38 to 2.39 Å) and 6.0 Te–O (2.49 Å) bonds per nm², for the two new faces together.", "The slab is bare and stoichiometric. A learned potential (PET-OMat) chose its cut and starting positions, from which r²SCAN relaxed it, with its middle held. A reconstruction may have been missed.", "The values leave out spin–orbit coupling.", "The remaining notes are on the crystal's structure and ground state.", "The gap in r²SCAN is typically 20 to 30% too narrow, by our tests."], "structure": {"cell": {"a": 5.6, "b": 6.142, "c": 11.624, "alpha": 93.19, "beta": 92.28, "gamma": 102.51}, "sites": [["Na", "2i", 0.1022, 0.2777, 0.0498], ["Na", "2i", 0.395, 0.7184, 0.4332], ["H", "2i", 0.0896, 0.3932, 0.8089], ["H", "2i", 0.226, 0.4679, 0.6392], ["H", "2i", 0.3025, 0.5856, 0.8629], ["H", "2i", 0.4483, 0.6578, 0.687], ["Te", "2i", 0.0455, 0.9884, 0.637], ["Te", "2i", 0.4552, 0.9343, 0.1375], ["O", "2i", 0.0338, 0.7405, 0.3232], ["O", "2i", 0.1497, 0.484, 0.8814], ["O", "2i", 0.2293, 0.0513, 0.5025], ["O", "2i", 0.2656, 0.9977, 0.9489], ["O", "2i", 0.3686, 0.5762, 0.6153], ["O", "2i", 0.3804, 0.1053, 0.7181], ["O", "2i", 0.4176, 0.2218, 0.1773]], "relaxed_in": "r²SCAN", "starting_structure": "a measured one from the Crystallography Open Database", "slab": {"atoms": 60, "thickness_A": 23.2, "surface_cell": {"a": 5.6, "b": 6.14, "gamma": 102.5}}}, "values": {"surface_energy_J_per_m2": 0.43, "ionisation_energy_eV": 5.96, "electron_affinity_eV": 1.79, "ionisation_energy_hse06_eV": 6.5, "electron_affinity_hse06_eV": 1.48, "gap_at_face_eV": 4.17, "tensile_surface_stress_averaged_over_directions_N_per_m": -0.4, "outer_atoms_move_out_from_slab_middle_A": {"O": -0.34, "Na": -0.44}}, "ground_state": {"method": "r²SCAN", "program": "dft", "energy_above_hull_meV_per_atom": 0, "magnetic_order": "none"}, "run_times": {"this_property": ["The learned potential PET-OMat, first guess at the structure, which DFT may not use (30 atoms): 12 s on 4 vCPUs (AMD EPYC).", "The learned potential PET-OMat, screening and relaxations of candidate slabs, 4 runs: from 2.8 min (at most 128 atoms, 1 face) to 15 min (at most 128 atoms, 13 faces) on 16 vCPUs, summing to 31 min.", "r²SCAN relaxation in a fixed cell, 6 runs (cell with vacuum): from 10 s (60 atoms, 9 k-points, 5 steps) to 67 s (90 atoms, 6 k-points, 8 steps) on 16 vCPUs, summing to 4.0 min.", "r²SCAN single point, 11 runs: from 5 s (30 atoms, 40 k-points) to 2.2 min (150 atoms, 8 k-points, cell with vacuum) on 16 vCPUs, summing to 6.2 min.", "r²SCAN single point (30 atoms, 6 k-points, cell with vacuum): 19 s on 4 vCPUs (Intel Xeon).", "r²SCAN single point with band energies, 3 runs (cell with vacuum): from 48 s (60 atoms, 16 k-points, bands at 29 k-points) to 2.6 min (90 atoms, 8 k-points, bands at 22 k-points) on 16 vCPUs, summing to 4.7 min.", "r²SCAN single point with band energies, 2 runs (30 atoms, 18 k-points, bands at 1 k-point): 15 to 16 s each on 4 vCPUs (Intel Xeon).", "HSE06 single point with band energies (30 atoms, 18 k-points, bands at 5 k-points): 15 s on 16 vCPUs (AMD EPYC).", "HSE06 single point, 3 runs (cell with vacuum): from 21 s (30 atoms, 6 k-points) to 2.4 min (60 atoms, 6 k-points) on 16 vCPUs, summing to 3.2 min.", "Together these used 13 vCPU-hours.", "These runs were for 3 cuts of its faces together."]}}